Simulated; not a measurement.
{"material": "amorphous Hf₀.₆Ti₀.₄O₁.₄₅N₀.₃₆ on monolayer MoS₂", "family": "amorphous insulators on monolayer channels", "design": {"channel": "MoS2", "host": "Hf", "guest": "Ti", "share": 0.4, "nitrogen": 0.2}, "what": "one periodic stack of amorphous Hf₀.₆Ti₀.₄O₁.₄₅N₀.₃₆ and monolayer MoS₂, with two interfaces", "formula": "Hf24Mo12Ti16H8N16O60S24", "method": "A stack is periodic, with one perfect trigonal prismatic sheet of 12 formula units between the two faces of a film of the insulator. The film was melted and quenched alone by the learned potential PET-MAD, with every mass set to 25 u, and four hydrogens on each face, which extra anions balance (two H₂O in an oxide). Restraints kept it within 21 Å, the anions apart, and each hydrogen on an anion near its face. That potential, with D3's dispersion, laid the sheet on the film and set the stack's height. Then r²SCAN+rVV10 relaxed its atoms for up to about eight steps at Γ, and r²SCAN at one other k-point lined up the sheet and the film's middle by the potentials at their atoms. The insulator's edges are medians over 6 cells of the glass alone, which PET-MAD quenched and r²SCAN relaxed. They are from PBE0 with 1/ε∞ of exact exchange, in one snapshot of PET-MAD's zero-point and 300 K vibrations. The sheet is cut from the 2H crystal, as r²SCAN+rVV10 relaxes that. Its edges are the free sheet's in HSE06, each moved as spin–orbit coupling moves r²SCAN's. The code is our DFT code, but for the crystal, the spin–orbit shifts and the glass's ε∞, which are VASP's.", "check_against_measurements": {"summary": "This method failed its check, against 20 barriers for holes by photoemission on MoS₂ and WS₂ of one or more layers. A change of insulator was 1.31 eV off (root mean square), where 0.5 was allowed and predicting no change gives 1.28. The values were 1.0 eV off, and the worst, one each of TiO₂ and ZnO, 2.5 eV. Three changes of channel on silica were 0.95 eV off, against 0.57. Six conduction edges by internal photoemission were from 0.4 eV too low to 1.4 eV too high. These figures are from before hydrogen was tethered to the anions in the melt. The channel's gap, which the barrier for electrons subtracts, is unchecked, as are the density, the permittivity and the bonds.", "properties": {}}, "caveats": ["The barriers rest on the dipoles of the film's faces, which the potential and the assumed amount of hydrogen set, and the standard errors leave that out. The potential feels no long-range field, and nothing keeps a film unpolarised. So a stack's barriers are for the film's middle, between faces whose own can differ by 2 eV. An insulator that is grown on a sheet may meet it quite differently, and its screening of the sheet's gap isn't included.", "A stack has a gap if r²SCAN gives it over 0.3 eV at its one k-point. The others are averaged in, and the mean is unsound if they are the majority.", "By our own rule, a cell is partly crystallised if its cations' strongest Bragg peak is over half a perfect crystal's. Glassy ones have 0.15 to 0.4 of it, and some lie between.", "The hybrid's gaps of these glasses can miss those of real films by about 2 eV either way. Silica's is 9.9 eV against a measured 8.9 (Afanas'ev and Stesmans, 2000).", "The quick quench leaves defects in some films, such as molecules of water, or silicon with under four anions."], "against_photoemission": "This very pair wasn't compared. In the check's Hf₀.₆₄Al₀.₃₆O₁.₈₂ on multilayer MoS₂, the barrier for holes is 0.34 eV below one group's measured value. In the check's HfO₂ on multilayer MoS₂, the barrier for holes is 0.19 eV above the median of 2 series of measurements (whose values span 0.2 eV). Nitrogen moves the valence edge, and this design may miss by another amount.", "this_stack": {"electron_barrier_ev": 1.041, "hole_barrier_ev": 0.897, "r2scan_gap_at_one_k_point_ev": 2.109}, "mean_of_all_stacks": {"electron_barrier_ev": 1.142, "hole_barrier_ev": 0.796, "percent_with_a_gap": 100.0}, "partly_crystallised": false, "strongest_bragg_peak_of_the_cations": 0.204, "closest_pair_across_without_hydrogen": {"atoms": "S–O", "angstrom": 2.95}, "hydrogens_on_no_anion": 0, "oxygens_with_two_or_more_hydrogens": 1, "quench_ps": 14.1, "structure_from_learned_potential": {"lattice_angstrom": [[11.0, 0.0, 0.0], [-5.5, 9.526, 0.0], [0.0, 0.0, 23.574]], "sites_fractional": [["Mo", 0.1532, 0.6521, 0.0683], ["S", 0.8197, 0.3184, 0.0025], ["S", 0.82, 0.3175, 0.1345], ["Mo", 0.3204, 0.9852, 0.0683], ["S", 0.9862, 0.65, 0.0035], ["S", 0.9868, 0.6518, 0.1348], ["Mo", 0.1526, 0.15, 0.0678], ["S", 0.8193, 0.8178, 0.003], ["S", 0.8202, 0.8187, 0.1345], ["Mo", 0.3194, 0.4844, 0.0676], ["S", 0.9857, 0.1503, 0.002], ["S", 0.9848, 0.1489, 0.1335], ["Mo", 0.4864, 0.819, 0.0681], ["S", 0.1526, 0.4851, 0.0021], ["S", 0.1535, 0.486, 0.1335], ["Mo", 0.4879, 0.3185, 0.068], ["S", 0.1533, 0.984, 0.0024], ["S", 0.1535, 0.9852, 0.1343], ["Mo", 0.654, 0.6512, 0.0686], ["S", 0.3205, 0.3177, 0.0019], ["S", 0.3195, 0.3168, 0.133], ["Mo", 0.8184, 0.9834, 0.0681], ["S", 0.4872, 0.652, 0.0023], ["S", 0.4861, 0.652, 0.1333], ["Mo", 0.6531, 0.151, 0.0683], ["S", 0.3197, 0.8183, 0.0022], ["S", 0.32, 0.8187, 0.1343], ["Mo", 0.8198, 0.4846, 0.069], ["S", 0.4873, 0.1518, 0.0023], ["S", 0.4877, 0.1527, 0.1343], ["Mo", 0.9865, 0.8177, 0.0687], ["S", 0.6546, 0.4854, 0.0025], ["S", 0.653, 0.4848, 0.1346], ["Mo", 0.9861, 0.3176, 0.0682], ["S", 0.6526, 0.9846, 0.0021], ["S", 0.6528, 0.9846, 0.134], ["Hf", 0.3456, 0.3733, 0.6662], ["O", 0.9379, 0.4896, 0.5105], ["O", 0.3209, 0.0569, 0.3882], ["Ti", 0.5854, 0.5891, 0.7513], ["Ti", 0.5188, 0.7942, 0.6452], ["N", 0.7928, 0.0187, 0.2805], ["O", 0.1273, 0.3155, 0.2364], ["O", 0.1142, 0.7693, 0.5119], ["O", 0.9801, 0.9896, 0.7817], ["O", 0.8705, 0.3943, 0.8585], ["O", 0.7703, 0.893, 0.3723], ["Hf", 0.5476, 0.2886, 0.7397], ["O", 0.8093, 0.5014, 0.6328], ["O", 0.5115, 0.9317, 0.6901], ["N", 0.1697, 0.3864, 0.6628], ["Hf", 0.3093, 0.6139, 0.3786], ["O", 0.9823, 0.4646, 0.6967], ["O", 0.643, 0.7413, 0.4749], ["O", 0.3324, 0.2276, 0.7297], ["O", 0.3872, 0.812, 0.3531], ["Ti", 0.7455, 0.0436, 0.3508], ["Ti", 0.1501, 0.0616, 0.7404], ["O", 0.163, 0.4779, 0.3261], ["O", 0.6232, 0.3976, 0.2798], ["Ti", 0.8063, 0.3234, 0.6594], ["Hf", 0.8906, 0.6414, 0.5385], ["O", 0.4343, 0.5256, 0.3624], ["N", 0.827, 0.9255, 0.6195], ["O", 0.6048, 0.108, 0.3373], ["O", 0.6848, 0.4062, 0.538], ["O", 0.1538, 0.9016, 0.7681], ["Hf", 0.4418, 0.1111, 0.5983], ["O", 0.5902, 0.1415, 0.537], ["Hf", 0.8215, 0.7923, 0.4328], ["O", 0.3898, 0.5158, 0.7389], ["Hf", 0.6682, 0.3123, 0.3436], ["O", 0.2317, 0.0158, 0.5557], ["Ti", 0.2171, 0.8187, 0.6027], ["Ti", 0.8103, 0.8552, 0.2938], ["O", 0.3538, 0.6595, 0.6549], ["Hf", 0.3236, 0.8934, 0.7357], ["Hf", 0.9606, 0.649, 0.6836], ["Hf", 0.223, 0.5613, 0.7222], ["O", 0.6007, 0.2335, 0.656], ["Hf", 0.1964, 0.9658, 0.4669], ["N", 0.9247, 0.869, 0.5131], ["O", 0.4851, 0.0841, 0.7657], ["O", 0.1004, 0.7676, 0.314], ["O", 0.0082, 0.7773, 0.6112], ["O", 0.6631, 0.7087, 0.2566], ["Hf", 0.5906, 0.546, 0.3075], ["O", 0.7218, 0.7231, 0.7983], ["O", 0.4121, 0.479, 0.248], ["Hf", 0.026, 0.1555, 0.2894], ["N", 0.1127, 0.5991, 0.4143], ["N", 0.8095, 0.6035, 0.4514], ["O", 0.4543, 0.5108, 0.6006], ["Ti", 0.7506, 0.832, 0.549], ["N", 0.0024, 0.9615, 0.2778], ["O", 0.4675, 0.4309, 0.4775], ["O", 0.1276, 0.6154, 0.5893], ["O", 0.3291, 0.0418, 0.2654], ["O", 0.3151, 0.7293, 0.7723], ["N", 0.7082, 0.6427, 0.5698], ["N", 0.7467, 0.2919, 0.7466], ["Hf", 0.008, 0.3934, 0.3828], ["O", 0.7889, 0.6793, 0.3465], ["Ti", 0.9065, 0.4274, 0.7851], ["O", 0.9324, 0.6058, 0.7732], ["O", 0.7796, 0.1297, 0.669], ["O", 0.6036, 0.9816, 0.425], ["O", 0.0884, 0.4313, 0.7892], ["O", 0.8749, 0.7597, 0.7113], ["O", 0.6253, 0.7525, 0.6951], ["Ti", 0.0999, 0.4345, 0.6026], ["O", 0.2979, 0.9827, 0.6594], ["Hf", 0.3317, 0.3096, 0.3989], ["O", 0.2031, 0.194, 0.3356], ["O", 0.2056, 0.3889, 0.422], ["N", 0.2084, 0.4543, 0.5352], ["Ti", 0.8569, 0.1105, 0.5951], ["O", 0.0449, 0.1606, 0.5671], ["Hf", 0.0447, 0.9806, 0.5947], ["O", 0.3679, 0.9363, 0.4641], ["Ti", 0.7955, 0.2944, 0.5121], ["O", 0.5452, 0.7786, 0.5643], ["O", 0.4099, 0.2735, 0.6071], ["O", 0.9335, 0.1867, 0.36], ["Hf", 0.9691, 0.6493, 0.3711], ["N", 0.0613, 0.0479, 0.6766], ["O", 0.6995, 0.3033, 0.4404], ["Hf", 0.835, 0.9209, 0.7099], ["O", 0.0403, 0.866, 0.4067], ["O", 0.7373, 0.9976, 0.7655], ["Hf", 0.4539, 0.5823, 0.5205], ["O", 0.5758, 0.4644, 0.6867], ["Ti", 0.644, 0.433, 0.4618], ["O", 0.2057, 0.1645, 0.4618], ["O", 0.5836, 0.4427, 0.7914], ["O", 0.9365, 0.2806, 0.4647], ["O", 0.5456, 0.3747, 0.3852], ["O", 0.3658, 0.6745, 0.4681], ["Hf", 0.1753, 0.9721, 0.3186], ["N", 0.8944, 0.3101, 0.5893], ["Hf", 0.9282, 0.7853, 0.8035], ["N", 0.973, 0.7886, 0.8859], ["Ti", 0.6573, 0.0802, 0.7337], ["N", 0.3926, 0.89, 0.5773], ["Hf", 0.1036, 0.2694, 0.4929], ["O", 0.1722, 0.727, 0.6846], ["Hf", 0.1634, 0.616, 0.498], ["Hf", 0.5414, 0.9408, 0.5107], ["Ti", 0.4514, 0.9751, 0.3892], ["N", 0.8744, 0.4418, 0.3451], ["Ti", 0.6151, 0.4714, 0.6031], ["N", 0.7544, 0.0355, 0.5328], ["H", 0.37, 0.0075, 0.2385], ["H", 0.4341, 0.5356, 0.2138], ["H", 0.1372, 0.3986, 0.2559], ["H", 0.3128, 0.404, 0.2456], ["H", 0.9016, 0.7576, 0.9176], ["H", 0.0682, 0.8198, 0.9033], ["H", 0.8444, 0.3736, 0.8977], ["H", 0.1218, 0.4379, 0.8274]]}, "structure_after_r2scan": {"lattice_angstrom": [[11.0, 0.0, 0.0], [-5.5, 9.526, 0.0], [0.0, 0.0, 23.574]], "sites_fractional": [["Mo", 0.1435, 0.6467, 0.0697], ["S", 0.8103, 0.3138, 0.0038], ["S", 0.8099, 0.3125, 0.1363], ["Mo", 0.3101, 0.9803, 0.0696], ["S", 0.9763, 0.6449, 0.0043], ["S", 0.977, 0.647, 0.1365], ["Mo", 0.1426, 0.1455, 0.069], ["S", 0.8095, 0.8128, 0.0035], ["S", 0.8106, 0.8137, 0.1356], ["Mo", 0.3093, 0.479, 0.0691], ["S", 0.976, 0.1465, 0.003], ["S", 0.9752, 0.1444, 0.1353], ["Mo", 0.4765, 0.8139, 0.0693], ["S", 0.1428, 0.4798, 0.0032], ["S", 0.1438, 0.4807, 0.1355], ["Mo", 0.4771, 0.3133, 0.0691], ["S", 0.1436, 0.9795, 0.0032], ["S", 0.1434, 0.98, 0.1359], ["Mo", 0.6436, 0.6462, 0.0696], ["S", 0.3098, 0.3126, 0.0027], ["S", 0.3094, 0.3111, 0.1345], ["Mo", 0.8091, 0.9794, 0.0692], ["S", 0.4768, 0.6465, 0.0032], ["S", 0.4764, 0.6469, 0.1348], ["Mo", 0.6433, 0.1461, 0.0695], ["S", 0.3095, 0.8134, 0.0032], ["S", 0.3104, 0.814, 0.136], ["Mo", 0.8097, 0.4798, 0.0703], ["S", 0.4769, 0.1464, 0.0031], ["S", 0.4773, 0.1471, 0.1357], ["Mo", 0.977, 0.8132, 0.0696], ["S", 0.6444, 0.4802, 0.0033], ["S", 0.6426, 0.4798, 0.1361], ["Mo", 0.9769, 0.3131, 0.0698], ["S", 0.6427, 0.9799, 0.0029], ["S", 0.643, 0.9796, 0.1359], ["Hf", 0.3468, 0.3771, 0.6657], ["O", 0.9463, 0.4936, 0.5085], ["O", 0.3276, 0.0622, 0.3894], ["Ti", 0.5849, 0.5887, 0.7513], ["Ti", 0.5174, 0.7922, 0.6447], ["N", 0.7948, 0.0202, 0.2787], ["O", 0.1359, 0.3146, 0.2352], ["O", 0.1127, 0.7727, 0.511], ["O", 0.977, 0.9911, 0.7817], ["O", 0.8696, 0.399, 0.8584], ["O", 0.7724, 0.8958, 0.3715], ["Hf", 0.5467, 0.2887, 0.7394], ["O", 0.8098, 0.5013, 0.6334], ["O", 0.5108, 0.9316, 0.689], ["N", 0.1683, 0.3861, 0.662], ["Hf", 0.3155, 0.6145, 0.3775], ["O", 0.9827, 0.4656, 0.6979], ["O", 0.6485, 0.7452, 0.4748], ["O", 0.3336, 0.2303, 0.7286], ["O", 0.3946, 0.8126, 0.3512], ["Ti", 0.7484, 0.0466, 0.349], ["Ti", 0.1486, 0.0674, 0.7417], ["O", 0.1674, 0.4776, 0.3255], ["O", 0.6339, 0.401, 0.2792], ["Ti", 0.8089, 0.3237, 0.6595], ["Hf", 0.8944, 0.6429, 0.538], ["O", 0.4399, 0.5272, 0.3616], ["N", 0.8334, 0.9294, 0.6192], ["O", 0.6105, 0.1104, 0.3365], ["O", 0.6944, 0.4122, 0.5372], ["O", 0.1532, 0.905, 0.766], ["Hf", 0.4444, 0.1115, 0.5975], ["O", 0.5861, 0.1375, 0.5356], ["Hf", 0.8246, 0.7957, 0.4322], ["O", 0.3887, 0.5171, 0.7377], ["Hf", 0.6741, 0.3143, 0.3434], ["O", 0.2365, 0.0203, 0.5549], ["Ti", 0.2175, 0.8188, 0.6036], ["Ti", 0.8125, 0.8571, 0.2936], ["O", 0.3511, 0.6582, 0.6547], ["Hf", 0.323, 0.894, 0.7352], ["Hf", 0.9601, 0.6504, 0.6833], ["Hf", 0.2207, 0.5616, 0.7227], ["O", 0.6029, 0.2313, 0.6565], ["Hf", 0.2001, 0.9685, 0.4667], ["N", 0.9289, 0.8729, 0.5128], ["O", 0.4836, 0.0845, 0.7647], ["O", 0.1041, 0.7692, 0.3142], ["O", 0.01, 0.7801, 0.6112], ["O", 0.6681, 0.708, 0.2563], ["Hf", 0.5966, 0.5456, 0.3075], ["O", 0.7233, 0.725, 0.7973], ["O", 0.4195, 0.472, 0.2469], ["Hf", 0.0297, 0.1574, 0.2896], ["N", 0.1203, 0.6022, 0.4147], ["N", 0.8131, 0.6066, 0.4514], ["O", 0.4561, 0.5123, 0.6007], ["Ti", 0.7555, 0.8365, 0.549], ["N", 0.006, 0.9636, 0.2787], ["O", 0.4721, 0.4325, 0.4773], ["O", 0.1243, 0.6159, 0.5886], ["O", 0.333, 0.0388, 0.2684], ["O", 0.3121, 0.7298, 0.7725], ["N", 0.7097, 0.6435, 0.5697], ["N", 0.7469, 0.294, 0.7469], ["Hf", 0.0141, 0.396, 0.3831], ["O", 0.7926, 0.6821, 0.3471], ["Ti", 0.9072, 0.4297, 0.7849], ["O", 0.9337, 0.6089, 0.7727], ["O", 0.7829, 0.1311, 0.6688], ["O", 0.6052, 0.9858, 0.425], ["O", 0.0869, 0.4284, 0.7894], ["O", 0.8765, 0.7634, 0.7105], ["O", 0.6256, 0.7538, 0.6943], ["Ti", 0.1032, 0.4371, 0.6007], ["O", 0.3001, 0.9818, 0.6579], ["Hf", 0.3363, 0.3108, 0.3984], ["O", 0.2046, 0.1942, 0.3364], ["O", 0.2111, 0.3912, 0.4211], ["N", 0.2147, 0.4611, 0.5338], ["Ti", 0.8587, 0.1126, 0.5944], ["O", 0.0483, 0.1636, 0.5662], ["Hf", 0.0498, 0.9846, 0.594], ["O", 0.3611, 0.922, 0.4616], ["Ti", 0.8067, 0.3053, 0.5105], ["O", 0.5476, 0.7789, 0.5643], ["O", 0.4185, 0.2774, 0.6066], ["O", 0.936, 0.1887, 0.3594], ["Hf", 0.9737, 0.6514, 0.3715], ["N", 0.065, 0.0497, 0.6766], ["O", 0.7037, 0.3056, 0.4406], ["Hf", 0.8357, 0.9238, 0.7097], ["O", 0.0461, 0.8716, 0.4059], ["O", 0.7344, 0.9981, 0.7648], ["Hf", 0.4595, 0.5846, 0.5204], ["O", 0.5785, 0.4667, 0.6869], ["Ti", 0.648, 0.4358, 0.4611], ["O", 0.2112, 0.1681, 0.4618], ["O", 0.5784, 0.4414, 0.7913], ["O", 0.9416, 0.281, 0.4648], ["O", 0.5504, 0.3769, 0.384], ["O", 0.376, 0.6776, 0.4662], ["Hf", 0.1761, 0.9723, 0.3206], ["N", 0.8957, 0.312, 0.5888], ["Hf", 0.928, 0.7865, 0.803], ["N", 0.9816, 0.7911, 0.8849], ["Ti", 0.657, 0.0825, 0.7327], ["N", 0.3877, 0.8824, 0.5744], ["Hf", 0.1112, 0.2737, 0.4923], ["O", 0.1711, 0.7269, 0.6848], ["Hf", 0.18, 0.6326, 0.4973], ["Hf", 0.5426, 0.94, 0.5094], ["Ti", 0.4525, 0.9739, 0.388], ["N", 0.8803, 0.4451, 0.346], ["Ti", 0.6181, 0.4723, 0.6033], ["N", 0.7559, 0.0316, 0.533], ["H", 0.369, 0.9996, 0.2414], ["H", 0.439, 0.5402, 0.217], ["H", 0.1451, 0.3982, 0.2542], ["H", 0.3187, 0.3996, 0.2446], ["H", 0.9207, 0.7852, 0.9183], ["H", 0.0692, 0.795, 0.9006], ["H", 0.8495, 0.3777, 0.8981], ["H", 0.1181, 0.4293, 0.8276]]}, "definitions": "The barrier for holes is the channel's valence edge less the insulator's, and that for electrons is the insulator's conduction edge less the channel's. By our own rule, the glass's valence edge passes over one filled level for every 20 anions, which in oxides usually puts it 0.2 to 0.7 eV under the highest, and with nitrogen can put it further. Its conduction edge passes over up to as many empty levels that are spread over fewer than ten atoms.", "run_times": ["r²SCAN and HSE06 on the channel in our DFT code, 2 runs (3 to 12 atoms): 8 to 30 s each on 16 vCPUs (AMD EPYC, Intel Xeon).", "melt, quench and vibrations of the glass with PET-MAD, 6 runs (104 atoms): 2,170 to 2,314 s each on 4 vCPUs (AMD EPYC).", "r²SCAN relaxation of the glass in our DFT code, 6 runs (104 atoms): 270 to 651 s each on 16 vCPUs (AMD EPYC, Intel Xeon).", "levels of the glass in our DFT code, once with HSE06 and twice with dielectric-dependent PBE0, 6 runs (104 atoms): 491 to 787 s each on 16 vCPUs (AMD EPYC).", "melt and quench of the film with PET-MAD, 16 runs (124 atoms): 1,857 to 2,975 s each on 4 vCPUs (AMD EPYC).", "relaxation of the sheet on the film with PET-MAD and D3, 16 runs (160 atoms): 439 to 855 s each on 4 vCPUs (AMD EPYC).", "r²SCAN+rVV10 relaxation of the stack in our DFT code, 16 runs (160 atoms): 104 to 198 s each on 16 vCPUs (AMD EPYC, Intel Xeon)."]}